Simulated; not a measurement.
{"formula": "Ge3Te4", "space_group": "R-3m", "property": "relaxed structure and formation energy", "method": {"name": "r²SCAN+rVV10", "program": "dft", "known_error": "On layered crystals in our tests, it missed measured formation enthalpies by 0.08 eV per atom and volumes by 1.9% on average. Its competing phases and elements may have used one too. Put on one zero, their energies agreed within 0.13 meV per atom in nine of ten, but about one magnetic run in fifty ended in another state."}, "notes": ["The values with spin–orbit coupling rest on a further run, with no atom moved. All the others leave it out.", "The hull is built from a list of measured and predicted phases of these elements, in the same method. Most of those were relaxed by a learned potential and then loosely by DFT, which in a few left the potential's cell as it was.", "The states at the Fermi level are averaged over about 0.1 eV.", "A label such as Ge1 counts that element's sites, in the structure's order.", "The formation energy is relative to diamond Ge and trigonal Te.", "Our list of phases has no other structure of this formula, so none was compared."], "values": {"formation_energy_eV_per_atom": -0.03, "energy_above_hull_meV_per_atom": 29, "cohesive_energy_eV_per_atom": 3.2, "band_gap_eV": 0.0, "states_at_fermi_level_per_eV_per_atom": 0.61, "unenhanced_sommerfeld_coefficient_mJ_per_K2_per_mol_of_atoms": 1.45, "density_g_per_cm3": 6.34, "volume_Å3_per_atom": 27.25, "magnetic_order": "none", "formation_energy_with_spin_orbit_eV_per_atom": -0.03, "band_gap_with_spin_orbit_eV": 0.0, "states_at_fermi_level_with_spin_orbit_per_eV_per_atom": 0.61, "dimensions_of_bonding": 2, "is_polar": false, "nearest_neighbours_Å": {"Ge–Te": 2.78}, "neighbours": {"Ge1": "6 Te at 2.88 Å [GeTe₆ octahedron]", "Ge2": "6 Te (3 at 2.78 and 3 at 3.05 Å)", "Te1": "3 Ge at 2.78 Å", "Te2": "6 Ge (3 at 2.88 and 3 at 3.05 Å)"}, "lowest_mixture_of_other_formulas": [{"formula": "GeTe", "space_group": "R-3m", "share_of_atoms": 0.857, "formation_energy_eV_per_atom": -0.069, "structure_is_from": "Alexandria"}, {"formula": "Te", "share_of_atoms": 0.143}], "energy_above_that_mixture_meV_per_atom": 29}, "structure": {"cell": {"a": 4.01, "c": 41.085}, "sites": [["Ge", "3a", 0, 0, 0], ["Ge", "6c", 0, 0, 0.2431], ["Te", "6c", 0, 0, 0.1275], ["Te", "6c", 0, 0, 0.3752]], "relaxed_in": "r²SCAN+rVV10", "before_relaxation": {"source": "a calculated one from the Alexandria database", "space_group": "R-3m", "cell": {"a": 4.137, "c": 39.564}, "sites": [["Ge", "3a", 0, 0, 0], ["Ge", "6c", 0, 0, 0.2421], ["Te", "6c", 0, 0, 0.1297], ["Te", "6c", 0, 0, 0.3759]]}}, "notes_on_the_results": {"notes": ["DFT reaches this structure both by itself and after a learned potential has taken the relaxation's first steps. No distortion of lower symmetry was looked for, except any that an order of spins or orbitals brings, so the crystal may be unstable against one.", "The strongest bonds, judged by their lengths, form layers, and the shortest contact between those is Te–Te at 3.96 Å.", "No lower state came from starting with parallel or opposed spins."]}, "run_times": {"relaxation_and_ground_state": ["The learned potential PET-MAD, first guess at the structure, which DFT may not use (7 atoms): 11 s on 4 vCPUs (Intel Xeon).", "r²SCAN+rVV10 single point, 7 runs (7 atoms): from 7 s (196 k-points, light settings) to 13 s (200 k-points, light settings) on 4 vCPUs, summing to 72 s.", "r²SCAN+rVV10 single point, 4 runs (14 atoms, spin-polarised, light settings): from 6 s (100 k-points) to 9 s (98 k-points) on 16 vCPUs (AMD EPYC), summing to 30 s.", "r²SCAN+rVV10 relaxation, 2 runs (7 atoms): 11 s (200 k-points, 9 steps) and 12 s (432 k-points, 7 steps) on 16 vCPUs (AMD EPYC).", "r²SCAN+rVV10 relaxation, 2 runs (7 atoms, 100 k-points): 10 s (8 steps) and 11 s (6 steps) on 4 vCPUs (AMD EPYC).", "r²SCAN+rVV10 single point with band energies (7 atoms, 256 k-points, bands at 111 k-points): 7 s on 16 vCPUs (AMD EPYC).", "r²SCAN+rVV10 single point with density of states (7 atoms, 98 k-points, 784-point k-mesh for the density of states): 15 s on 4 vCPUs (Intel Xeon).", "r²SCAN+rVV10+SOC single point with density of states (7 atoms, 98 k-points, 784-point k-mesh for the density of states): 9 s on 16 vCPUs (AMD EPYC).", "Together these used 26 vCPU-minutes."]}}